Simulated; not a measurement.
{"formula": "SrCa3IrO6", "space_group": "C2", "property": "magnetic ground state among collinear orders", "method": {"name": "r²SCAN", "program": "The DFT code, and the DFT code for spin–orbit coupling, in r²SCAN's locally collinear form", "known_error": "On insulators without a U in our tests, it told rightly whether a magnet has a net moment or is an antiferromagnet in 124 of 135, missed measured ordered moments by 0.4 μB on average, and gave an order to 9 of 22 that really have none. Its competing phases and elements may have used one too. Put on one zero, their energies agreed within 0.13 meV per atom in nine of ten, but about one magnetic run in fifty ended in another state."}, "notes": ["The moments are spins alone, and a site's is that within a sphere whose radius is about 0.4 of its atom's shortest bond. That holds only a third to three quarters of a 4d or 5d ion's spin.", "A label such as O1 counts that element's sites, in the structure's order.", "The values with spin–orbit coupling rest on a further run, with no atom moved and the spins started along c. All the others leave it out.", "The magnetic orders were compared without spin–orbit coupling, which is strong on Ir, and can change which is lowest."], "caution": "Some of these results are doubtful; see the notes after them.", "values": {"magnetic_order": "antiferromagnetic", "kind_of_order_is_decided_in_this_method": false, "net_moment_μB_per_formula_unit": 0.0, "site_moments_μB": {"Ir": [0.46, -0.46], "O1": [0.07, -0.07], "O2": [0.07, -0.07], "O5": [0.05, -0.05], "O6": [0.05, -0.05]}, "with_spin_orbit": {"sizes_of_spin_moments_μB": {"Ir": 0.14}}, "without_it_on_the_same_k_points": {"sizes_of_spin_moments_μB": {"Ir": 0.46}}, "list_of_orders": [{"order": "parallel spins", "energy_meV_per_magnetic_atom": 0}, {"order": "the ground state's order (spins opposed in all of the Ir–Ir pairs at 5.60 Å, all at 5.64 Å, all at 5.67 Å, 1/3 at 5.80 Å and none at 5.84 Å)", "energy_meV_per_magnetic_atom": 1.4}, {"order": "spins opposed in none of the Ir–Ir pairs at 5.60 Å, none at 5.64 Å, all at 5.67 Å, 2/3 at 5.80 Å and half at 5.84 Å", "energy_meV_per_magnetic_atom": 2.4}, {"order": "spins opposed in all of the Ir–Ir pairs at 5.60 Å, none at 5.64 Å, none at 5.67 Å, 1/3 at 5.80 Å and all at 5.84 Å", "energy_meV_per_magnetic_atom": 2.7}]}, "structure": {"cell": {"a": 9.153, "b": 9.657, "c": 6.613, "beta": 90.58}, "sites": [["Sr", "4c", 0.1855, 0, 0.1335], ["Ca", "2a", 0, 0.3285, 0], ["Ca", "2a", 0, 0.6819, 0], ["Ca", "2b", 0, 0.1802, 0.5], ["Ca", "2b", 0, 0.5343, 0.5], ["Ca", "4c", 0.1826, 0.8577, 0.6359], ["Ir", "4c", 0.2469, 0.6812, 0.2536], ["O", "4c", 0.0639, 0.79, 0.3059], ["O", "4c", 0.0719, 0.0693, 0.7936], ["O", "4c", 0.1236, 0.5092, 0.1778], ["O", "4c", 0.1289, 0.3501, 0.6674], ["O", "4c", 0.2429, 0.751, 0.9609], ["O", "4c", 0.2484, 0.1201, 0.4559]], "relaxed_in": "r²SCAN", "starting_structure": "a calculated one from the Materials Project"}, "ground_state": {"method": "r²SCAN", "program": "The DFT code, and the DFT code for spin–orbit coupling, in r²SCAN's locally collinear form", "energy_above_hull_meV_per_atom": 31}, "notes_on_the_results": {"notes": ["The lowest orders lie so close that the rougher and the final runs rank them differently, so the kind of order isn't decided.", "By their coarse meshes of k-points, the list's energies can be several meV off.", "Spins are opposed in all of the Ir–Ir pairs at 5.60 Å and in all at 5.64 Å. The spins form alternating (100) layers, 4.6 Å apart.", "This is the lowest state found from ten collinear starts. The list's distances and energies, per Ir, are from rougher runs with fewer k-points, on the structure relaxed from parallel spins. With the two compared states relaxed and with the full k-points, this state lies 1.9 meV per Ir below parallel spins. The list leaves out further states, from +3.2 up.", "Without a U, the gap in r²SCAN of a compound with moments on an open d shell can be several times too narrow.", "The two runs' gaps are 0.36 eV with the coupling and 0.31 eV without it. The gap with the coupling is given as it stands, so its difference from the ground state's own gap includes the change of PAW data. With the coupling, single spins ended up to 73° from their starting order and axis, so its changes include that.", "With spin–orbit coupling, Ir's spin density can point many ways within each atom, and r²SCAN has no unique form for that. The run with it takes the locally collinear form, which follows the spin's direction at each point. The gap and Ir's spin can depend strongly on that choice, and on the code. The projected form, which is the DFT code's default and takes only the spin along one axis, tends to give narrower gaps, and the multicollinear form wider ones. None is known to be the most accurate.", "The integral of the spin density's size, whatever its direction, is 1.03 μB per formula unit with the coupling and 1.04 without it."]}}